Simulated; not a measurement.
{"formula": "Cd2Ge2As3P", "space_group": "C2", "property": "point defect", "of": {"defect": "O on P's site"}, "method": {"name": "HSE06 supercell at one k-point, with the atoms held where r²SCAN+rVV10 left them after a search in PBEsol, and corrected for its size", "program": "VASP 6.6.1, with our DFT code for the band gap and the permittivities, and pydefect 0.10.1 for the correction", "known_error": "Twenty donors' levels were 0.13 eV from measured ones on average, but the eight deeper than 0.1 eV were 0.3 off and the worst 1.2."}, "notes": ["Charges from +1 to −1 were calculated, in a supercell of 48 atoms whose images lie 10.9 Å apart. There, at one mean-value k-point, away from Γ, VASP relaxed nine defect structures with PBEsol, and then, with r²SCAN+rVV10, the best at each charge that the defect held. A relaxation stops, often at its first step in the second functional, once it is predicted to gain under 4 meV more in the first or 8 meV in the second, and that gain is counted. One that runs out of steps may have up to 50 meV left. The size correction (after Kumagai and Oba) uses a static permittivity of 13.7 to 14.2 by axis, from our DFT code's perturbation theory with r²SCAN. That functional gives this crystal a direct gap of only 0.45 eV, so the permittivity is a rough one, from a coarse k-mesh that avoids the points of high symmetry.", "Only the nearest neighbours are listed, so longer bonds may be left out."], "caution": "The crystal's structure or ground state is in some doubt; see the notes after the results.", "structure": {"cell": {"a": 12.538, "b": 5.921, "c": 5.879, "beta": 117.47}, "sites": [["Cd", "4c", 0.1205, 0, 0.8608], ["Ge", "4c", 0.1236, 0.5125, 0.3781], ["As", "2a", 0, 0.2878, 0], ["As", "4c", 0.2505, 0.2608, 0.7244], ["P", "2b", 0, 0.7225, 0.5]], "relaxed_in": "r²SCAN+rVV10", "starting_structure": "a calculated one from the Open Quantum Materials Database"}, "values": {"host_band_gap_eV": 0.82, "stable_charges": [1, -1], "transition_levels": [{"charges": "+1/-1", "above_valence_band_eV": 0.6, "below_conduction_band_eV": 0.22}]}, "ground_state": {"method": "r²SCAN+rVV10", "program": "our DFT code", "energy_above_hull_meV_per_atom": 2, "magnetic_order": "none"}, "notes_on_the_results": {"notes": ["VASP then ran HSE06 on three of the defect's structures and on the perfect cell, with the atoms held. Those are the states that were stable in r²SCAN or might become so, and the hybrid hasn't tested any other charge. The valence-band top is the perfect cell's highest level, moved by r²SCAN's step from its k-point to the true top, and the gap of 0.8 eV is HSE06's by our DFT code.", "As the Fermi level rises through the gap, the defect's charge goes from +1 to −1. (+1/−1) lies 0.60 eV above the valence-band top and 0.22 eV below the conduction-band bottom. It takes more than one electron at once (negative U), and there the charge 0 lies 0.21 eV higher by a hydrogen-like estimate.", "Counting from the valence-band top, the study from r²SCAN+rVV10's energies, in the same gap, has (+1/−1) at 0.51 eV.", "At a charge of +1, it has 2 Ge at 1.97 Å and 2 Cd at 2.58 to 2.61 Å, where P had 2 Ge at 2.34 Å and 2 Cd at 2.55 Å, and lies 0.3 Å off the site. At a charge of −1, it has 1 Ge at 1.80 Å and 2 Cd at 2.28 Å, where P had 2 Ge at 2.34 Å and 2 Cd at 2.55 Å (of which 1 Ge is now 2.84 Å away), and lies 0.8 Å off the site.", "The remaining notes are on the crystal's structure and ground state.", "In r²SCAN+rVV10, a gap as narrow as this crystal's is often half the real one, or less."]}, "run_times": {"this_property": ["Our DFT code, r²SCAN single point, 2 runs (8 atoms): 12 s (48 k-points) and 16 s (200 k-points) on 4 vCPUs (Intel Xeon 6975P-C).", "Our DFT code, r²SCAN single point with band energies, 3 runs (8 atoms): from 11 s (135 k-points, bands at 5 k-points) to 31 s (135 k-points, bands at 172 k-points) on 4 vCPUs, summing to 60 s.", "Our DFT code, HSE06 single point with band energies (8 atoms, 75 k-points, bands at 2 k-points): 69 s on 16 vCPUs (AMD EPYC).", "Our DFT code, r²SCAN DFPT permittivity and Born charges with their ground state (8 atoms, 50 k-points): 1.9 min on 16 vCPUs (AMD EPYC).", "Our DFT code, r²SCAN DFPT Γ-point phonons with their ground state (8 atoms, 50 k-points): 13 min on 16 vCPUs (AMD EPYC).", "pydefect, finite-size charge corrections, 10 runs: 2 s each on 4 vCPUs, summing to 20 s.", "Its runs, timed or not, include those on the perfect crystal, and the semilocal search for the defect's structures."]}}